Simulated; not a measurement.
{"formula": "Rb4CdV5O15Cl", "space_group": "P4", "property": "Raman spectrum", "method": {"name": "harmonic modes at Γ, from force constants, Born charges and Raman tensors by perturbation theory in r²SCAN, with Placzek's formula for a powder's areas at 532 nm and 300 K, off resonance", "program": "The DFT code, with our own scripts for the modes, their symmetries and their areas", "known_error": "In our tests on 40 insulators, half of 110 measured Raman lines were met within 1.4%, and nine in ten within 7%; the line of largest area was the one that is measured strongest in 8 of 10 crystals (whose spectra we took from memory), and no efficiency was set against a measured one."}, "notes": ["Strongest means of largest area. Widths aren't calculated, and a narrow line may stand taller.", "Only a few kinds of bond are examined in naming a mode's motion, so it may also stretch others.", "Stability away from Γ wasn't calculated.", "The remaining notes are on the crystal's structure and ground state.", "In our tests on thirteen oxides of pentavalent V, the gap in r²SCAN was from 13% narrower than the measured one to 30% wider, and more often wider."], "caution": "Some of these results are doubtful; see the notes after them.", "structure": {"cell": {"a": 9.14, "c": 5.579}, "sites": [["Rb", "4d", 0.164, 0.325, 0], ["Cd", "1a", 0, 0, 0.5659], ["V", "1b", 0.5, 0.5, 0.5464], ["V", "4d", 0.1426, 0.6175, 0.5212], ["O", "1b", 0.5, 0.5, 0.2626], ["O", "2c", 0, 0.5, 0.6338], ["O", "4d", 0.1135, 0.7865, 0.624], ["O", "4d", 0.1415, 0.6155, 0.2285], ["O", "4d", 0.3097, 0.5529, 0.6354], ["Cl", "1a", 0, 0, 0.1016]], "relaxed_in": "r²SCAN", "starting_structure": "a measured one from the Crystallography Open Database"}, "values": {"lines_allowed_by_symmetry": 55, "strongest_line_cm-1": 966, "strongest_line_percent_of_area": 15, "strongest_line_efficiency_1e-9_per_cm_per_sr": 140, "total_efficiency_1e-9_per_cm_per_sr": 980, "lines": [{"frequency_cm-1": 44, "symmetry": "E", "area_percent_of_strongest": null, "kinetic_energy_and_motion": "Rb 59%, O 24%"}, {"frequency_cm-1": 48, "symmetry": "B", "area_percent_of_strongest": null, "kinetic_energy_and_motion": "Rb 97%"}, {"frequency_cm-1": 55, "symmetry": "A", "area_percent_of_strongest": 14, "kinetic_energy_and_motion": "Rb 37%, Cd 36%"}, {"frequency_cm-1": 59, "symmetry": "A", "area_percent_of_strongest": 9, "kinetic_energy_and_motion": "Rb 63%, Cd 19%"}, {"frequency_cm-1": 61, "symmetry": "E", "area_percent_of_strongest": 6, "kinetic_energy_and_motion": "Rb 65%, O 22%"}, {"frequency_cm-1": 75, "symmetry": "A", "area_percent_of_strongest": 14, "kinetic_energy_and_motion": "Rb 34%, O 32%, Cd 18%"}, {"frequency_cm-1": 76, "symmetry": "E", "area_percent_of_strongest": 6, "kinetic_energy_and_motion": "Rb 40%, O 37%, V 20%"}, {"frequency_cm-1": 77, "symmetry": "B", "area_percent_of_strongest": "<1", "kinetic_energy_and_motion": "Rb 97%"}, {"frequency_cm-1": 79, "symmetry": "A", "area_percent_of_strongest": 4, "kinetic_energy_and_motion": "Rb 75%"}, {"frequency_cm-1": 85, "symmetry": "B", "area_percent_of_strongest": 3, "kinetic_energy_and_motion": "O 41%, V 40%, Rb 19%"}, {"frequency_cm-1": 86, "symmetry": "E", "area_percent_of_strongest": "<1", "kinetic_energy_and_motion": "Rb 51%, O 20%, Cd 17%"}, {"frequency_cm-1": 96, "symmetry": "B", "area_percent_of_strongest": 2, "kinetic_energy_and_motion": "Rb 50%, O 36%"}, {"frequency_cm-1": 97, "symmetry": "E", "area_percent_of_strongest": 4, "kinetic_energy_and_motion": "O 56%, V 21%, Rb 17%"}, {"frequency_cm-1": 98, "symmetry": "A", "area_percent_of_strongest": "<1", "kinetic_energy_and_motion": "O 55%, Rb 28%"}, {"frequency_cm-1": 108, "symmetry": "B", "area_percent_of_strongest": 27, "kinetic_energy_and_motion": "O 49%, Rb 33%, V 17%"}, {"frequency_cm-1": 113, "symmetry": "E", "area_percent_of_strongest": 4, "kinetic_energy_and_motion": "Cl 55%, O 21%"}, {"frequency_cm-1": 132, "symmetry": "E", "area_percent_of_strongest": 3, "kinetic_energy_and_motion": "O 48%, Cl 17%"}, {"frequency_cm-1": 135, "symmetry": "A", "area_percent_of_strongest": 3, "kinetic_energy_and_motion": "O 68%, V 16%, Rb 15%"}, {"frequency_cm-1": 136, "symmetry": "E", "area_percent_of_strongest": 2, "kinetic_energy_and_motion": "O 41%, Cd 23%"}, {"frequency_cm-1": 154, "symmetry": "B", "area_percent_of_strongest": 4, "kinetic_energy_and_motion": "O 84%"}, {"frequency_cm-1": 154, "symmetry": "A", "area_percent_of_strongest": "<1", "kinetic_energy_and_motion": "O 76%"}, {"frequency_cm-1": 191, "symmetry": "E", "area_percent_of_strongest": 9, "kinetic_energy_and_motion": "O 60%, V 27%"}, {"frequency_cm-1": 196, "symmetry": "A", "area_percent_of_strongest": 6, "kinetic_energy_and_motion": "Cl 45%, O 36%"}, {"frequency_cm-1": 202, "symmetry": "A", "area_percent_of_strongest": 6, "kinetic_energy_and_motion": "O 54%, V 30%"}, {"frequency_cm-1": 214, "symmetry": "A", "area_percent_of_strongest": 2, "kinetic_energy_and_motion": "O 57%, V 23%, Cl 20%"}, {"frequency_cm-1": 230, "symmetry": "E", "area_percent_of_strongest": 22, "kinetic_energy_and_motion": "O 87%"}, {"frequency_cm-1": 237, "symmetry": "B", "area_percent_of_strongest": 7, "kinetic_energy_and_motion": "O 91%"}, {"frequency_cm-1": 251, "symmetry": "B", "area_percent_of_strongest": 34, "kinetic_energy_and_motion": "O 66%, V 34%"}, {"frequency_cm-1": 261, "symmetry": "E", "area_percent_of_strongest": 8, "kinetic_energy_and_motion": "O 81%"}, {"frequency_cm-1": 318, "symmetry": "B", "area_percent_of_strongest": 22, "kinetic_energy_and_motion": "O 94%"}, {"frequency_cm-1": 320, "symmetry": "A", "area_percent_of_strongest": 6, "kinetic_energy_and_motion": "O 65%, V 35%"}, {"frequency_cm-1": 322, "symmetry": "E", "area_percent_of_strongest": 4, "kinetic_energy_and_motion": "O 73%, V 27%"}, {"frequency_cm-1": 348, "symmetry": "E", "area_percent_of_strongest": "<1", "kinetic_energy_and_motion": "O 84%, V 15%"}, {"frequency_cm-1": 356, "symmetry": "B", "area_percent_of_strongest": 17, "kinetic_energy_and_motion": "O 92%"}, {"frequency_cm-1": 357, "symmetry": "E", "area_percent_of_strongest": 12, "kinetic_energy_and_motion": "O 86%"}, {"frequency_cm-1": 358, "symmetry": "A", "area_percent_of_strongest": 4, "kinetic_energy_and_motion": "O 78%, V 22%"}, {"frequency_cm-1": 365, "symmetry": "A", "area_percent_of_strongest": 8, "kinetic_energy_and_motion": "O 90%"}, {"frequency_cm-1": 371, "symmetry": "E", "area_percent_of_strongest": 6, "kinetic_energy_and_motion": "O 75%, V 24%"}, {"frequency_cm-1": 398, "symmetry": "B", "area_percent_of_strongest": 21, "kinetic_energy_and_motion": "O 90%"}, {"frequency_cm-1": 414, "symmetry": "B", "area_percent_of_strongest": 6, "kinetic_energy_and_motion": "O 85%"}, {"frequency_cm-1": 452, "symmetry": "E", "area_percent_of_strongest": 24, "kinetic_energy_and_motion": "O 55%, V 45%; stretches V–O"}, {"frequency_cm-1": 478, "symmetry": "A", "area_percent_of_strongest": 30, "kinetic_energy_and_motion": "O 70%, V 30%"}, {"frequency_cm-1": 531, "symmetry": "A", "area_percent_of_strongest": 5, "kinetic_energy_and_motion": "V 55%, O 45%"}, {"frequency_cm-1": 537, "symmetry": "B", "area_percent_of_strongest": "<1", "kinetic_energy_and_motion": "V 51%, O 49%"}, {"frequency_cm-1": 685, "symmetry": "E", "area_percent_of_strongest": 27, "kinetic_energy_and_motion": "O 71%, V 29%; stretches V–O"}, {"frequency_cm-1": 710, "symmetry": "B", "area_percent_of_strongest": 33, "kinetic_energy_and_motion": "O 67%, V 33%; stretches V–O"}, {"frequency_cm-1": 836, "symmetry": "E", "area_percent_of_strongest": "<1", "kinetic_energy_and_motion": "O 75%, V 24%; stretches V–O"}, {"frequency_cm-1": 905, "symmetry": "B", "area_percent_of_strongest": 13, "kinetic_energy_and_motion": "O 73%, V 27%; stretches V–O"}, {"frequency_cm-1": 912, "symmetry": "E", "area_percent_of_strongest": 1, "kinetic_energy_and_motion": "O 76%, V 24%; stretches V–O"}, {"frequency_cm-1": 921, "symmetry": "A", "area_percent_of_strongest": 1, "kinetic_energy_and_motion": "O 83%, V 17%; stretches V–O"}, {"frequency_cm-1": 953, "symmetry": "E", "area_percent_of_strongest": "<1", "kinetic_energy_and_motion": "O 83%, V 17%; stretches V–O"}, {"frequency_cm-1": 961, "symmetry": "B", "area_percent_of_strongest": "<1", "kinetic_energy_and_motion": "O 79%, V 21%; stretches V–O"}, {"frequency_cm-1": 962, "symmetry": "A", "area_percent_of_strongest": 75, "kinetic_energy_and_motion": "O 71%, V 29%; stretches V–O"}, {"frequency_cm-1": 966, "symmetry": "A", "area_percent_of_strongest": 100, "kinetic_energy_and_motion": "O 81%, V 19%; stretches V–O"}, {"frequency_cm-1": 1038, "symmetry": "A", "area_percent_of_strongest": 53, "kinetic_energy_and_motion": "O 76%, V 24%; stretches V–O"}], "optical_modes_by_where_symmetry_allows_them": {"Raman": "16B", "Raman and infrared": "19A + 20E"}, "mean_electronic_permittivity": 3.3}, "ground_state": {"method": "r²SCAN", "program": "dft", "energy_above_hull_meV_per_atom": 0, "magnetic_order": "none"}, "notes_on_the_results": {"notes": ["Its lines under 50 cm⁻¹ aren't counted among the strongest, in the shares or in the efficiencies. They lie close to the laser's own line, and their areas go nearly as the inverse square of an unsure frequency. As calculated, and in percent of the strongest line above 50 cm⁻¹, those areas are 8 at 44 and 2 at 48 cm⁻¹.", "The line at 962 cm⁻¹ is 75% as strong as the strongest, so the calculation's error could make them change places.", "In the vibration at 966 cm⁻¹, with the largest move of an atom taken as 0.1 Å, the first-order changes of length include −0.05 to +0.13 Å for V–O (1.58 to 1.87 Å long, and changing most at 1.63), −0.07 Å for Cd–O (2.23 Å long) and −0.04 to 0.00 Å for Rb–O (2.89 to 3.45 Å long, and changing most at 2.92).", "For the three strongest lines above 50 cm⁻¹, the sites with at least 15% of the kinetic energy are: O4 (51%), O3 (28%) and V2 (18%) in the A line at 966 cm⁻¹; O3 (43%), V2 (29%) and O4 (20%) in the A line at 962 cm⁻¹; O1 (70%) and V1 (23%) in the A line at 1038 cm⁻¹. An element's sites are numbered in the structure's order.", "With a least direct gap of only 2.47 eV in r²SCAN, the Raman strengths are rough, and in our test a gap of 1.2 eV gave ZnO the wrong strongest line. They grow fast as a gap narrows, so any error in the gap shows in them, and a laser of 2.33 eV that is near the real gap, or above it, gives other strengths, by resonance.", "Polar modes are given at their transverse frequencies, with only the Raman area that is scattered within about 15 cm⁻¹ of those. Their longitudinal and oblique waves scatter at other frequencies, up to 1052 cm⁻¹, and are left out of the lines, the total and the shares."]}, "run_times": {"this_property": ["r²SCAN DFPT Γ-point phonons, permittivity and Born charges with their ground state (26 atoms, 45 k-points, further k-points of its own for the field's response): 2.8 min on 16 vCPUs (Intel Xeon).", "r²SCAN DFPT Raman tensors and χ⁽²⁾ with their ground state (26 atoms, 36 k-points, further k-points of its own for the field's response): 2.4 min on 16 vCPUs (Intel Xeon).", "Together these used 83 vCPU-minutes."]}}